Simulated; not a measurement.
{"formula": "Sr2Rh4GaSb3", "space_group": "P-4m2", "property": "surface energy and work function", "of": {"face": "(0 0 1)", "terminations": ["half a plane of Sr, with Rh at 1.30 Å beneath it as cut", "half a plane of Sr, with Sb at 1.31 Å beneath it as cut"]}, "method": {"name": "r²SCAN on a slab", "program": "dft", "known_error": "In our r²SCAN tests, work functions were 0.2 eV too low on average and up to 0.7 (37 faces of 16 crystals), and five elements' mean surface energies within 21% of measurement; compounds' are untested."}, "notes": ["The surface stress is rough: in our test on one face of a metal, it went from 0.8 to 1.9 N/m with the mesh and the thickness.", "The cut leaves half of one plane on each side, and a face that ends in a whole plane can have very different values.", "The cut breaks 20.3 Sr–Rh (3.40 to 3.53 Å), 15.2 Sr–Sb (3.40 to 3.44 Å), 5.1 Rh–Sb (2.61 Å) and 5.1 Sr–Ga (3.44 Å) bonds per nm², for the two new faces together.", "The slab's two sides differ, so its energy and stress are their means, and any pair of numbers is in the order of the terminations.", "The slab is bare and stoichiometric. A learned potential (PET-OMat) chose its cut and starting positions, from which r²SCAN relaxed it, with its middle held. A reconstruction may have been missed, and no other thickness was tried.", "The values leave out spin–orbit coupling."], "values": {"mean_surface_energy_J_per_m2": 1.11, "work_function_eV": [2.58, 2.2], "mean_tensile_surface_stress_averaged_over_directions_N_per_m": 0.5, "outer_atoms_move_out_from_slab_middle_A": [{"Sr": -0.18}, {"Sr": -0.44}]}, "structure": {"cell": {"a": 4.439, "c": 10.762}, "sites": [["Sr", "2g", 0, 0.5, 0.2555], ["Rh", "1a", 0, 0, 0], ["Rh", "1b", 0.5, 0.5, 0], ["Rh", "2g", 0, 0.5, 0.6237], ["Ga", "1c", 0.5, 0.5, 0.5], ["Sb", "1d", 0, 0, 0.5], ["Sb", "2g", 0, 0.5, 0.8665]], "relaxed_in": "r²SCAN", "starting_structure": "a calculated one from the Alexandria database", "slab": {"atoms": 20, "thickness_A": 10.8, "surface_cell": {"a": 4.44, "b": 8.88, "gamma": 90.0}}}, "ground_state": {"method": "r²SCAN", "program": "dft", "energy_above_hull_meV_per_atom": 17, "magnetic_order": "none"}, "notes_on_the_results": {"notes": ["Another cut of this face gives 1.01 J/m², as the mean of its two sides."]}, "run_times": {"this_property": ["The learned potential PET-OMat, first guess at the structure, which DFT may not use (10 atoms): 10 s on 4 vCPUs (AMD EPYC).", "The learned potential PET-OMat, screening and relaxations of candidate slabs, 4 runs (at most 112 atoms): from 22 s (1 face) to 4.3 min (13 faces) on 16 vCPUs, summing to 6.0 min.", "r²SCAN relaxation in a fixed cell, 5 runs (cell with vacuum): from 23 s (10 atoms, 81 k-points, 4 steps) to 3.1 min (60 atoms, 20 k-points, 7 steps) on 16 vCPUs, summing to 6.0 min.", "r²SCAN single point, 9 runs: from 16 s (10 atoms, 1,170 k-points) to 5.2 min (60 atoms, 35 k-points, cell with vacuum) on 16 vCPUs, summing to 12 min.", "r²SCAN single point (10 atoms, 169 k-points, cell with vacuum): 39 s on 4 vCPUs (AMD EPYC).", "Together these used 6.3 vCPU-hours.", "These runs were for 5 cuts of its faces together."]}}